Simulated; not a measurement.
{"formula": "KAg2Cd2F7", "space_group": "Imm2", "property": "refractive index and optical absorption", "method": {"name": "r²SCAN by independent particles, moved to HSE06's gap, without excitons, local fields, phonons or spin–orbit coupling", "program": "dft", "known_error": "In our tests on 54 crystals with direct gaps over 1.2 eV, it missed the refractive index measured below the gap by 3% on average, while Abbe numbers were about a quarter too high, and absorption near the edge was often only half the measured."}, "notes": ["The onsets share the error of HSE06's gap. In our tests on 80 compounds of Cu or Ag, HSE06 missed the measured gap by 0.35 eV on average, and was usually too narrow.", "The remaining notes are on the crystal's structure and ground state.", "r²SCAN puts Cu's and Ag's filled d levels too high, so such a compound's gap is typically 1 to 2 eV too narrow, and can close."], "values": {"refractive_index_at_long_wavelengths": 1.57, "electronic_permittivity": 2.46, "refractive_index_at_589_nm": 1.59, "refractive_index_at_589_nm_by_polarisation": {"along a": 1.59, "along b": 1.57, "along c": 1.61}, "birefringence_at_long_wavelengths": 0.034, "birefringence_at_589_nm": 0.043, "abbe_number": 34, "onset_of_direct_absorption_at_1_per_μm_eV": 3.8, "onset_above_band_gap_eV": 1.18, "onset_of_direct_absorption_at_10_per_μm_eV": 5.92, "direct_absorption_at_589_nm_per_μm": 0, "efficiency_of_an_ideal_solar_cell_0.5_μm_thick_by_direct_absorption_percent": 0.3}, "structure": {"cell": {"a": 4.351, "b": 20.219, "c": 4.603}, "sites": [["K", "2a", 0, 0, 0], ["Ag", "4d", 0, 0.2735, 0.4551], ["Cd", "4d", 0, 0.3932, 0.9559], ["F", "2b", 0, 0.5, 0.9085], ["F", "4d", 0, 0.1044, 0.4477], ["F", "4d", 0, 0.2811, 0.955], ["F", "4d", 0, 0.3945, 0.4513]], "relaxed_in": "r²SCAN", "starting_structure": "a calculated one from the Alexandria database"}, "ground_state": {"method": "r²SCAN", "program": "dft", "energy_above_hull_meV_per_atom": 76, "magnetic_order": "none"}, "notes_on_the_results": {"notes": ["Every transition is moved up by 1.49 eV, which makes the least direct gap 3.65 eV, as in HSE06. The band gap in HSE06 is 2.62 eV, and without phonons nothing is absorbed between the two.", "The transition across r²SCAN's least direct gap, at Γ, is weak: its Kane energy 2|p|²/m is 0.15 eV, as a mean over polarisations (0.45 along a, 0.00 along b and 0.00 along c). The first transition at that point whose mean Kane energy is 1 eV or more lies 2.96 eV higher.", "Some polarisation reaches 1 per μm at 3.68 eV, and at 4.00 eV all of them do, a spread of 0.33 eV. By axis, it is first reached at 3.68 eV along a, 4.00 eV along b and 3.91 eV along c.", "Up to 11 eV, the mean ε₂, smoothed by 0.1 eV, has peaks of 0.45 at 4.2 eV and 1.4 at 9.6 eV.", "Sunlight (AM1.5G) offers 4.8 mA/cm² above the band gap of 2.62 eV, of which a film 500 nm thick on a mirror, with no reflection at its front, absorbs 0.1 by direct transitions. With only the radiative loss of a perfect absorber with that gap, a film's efficiency would be 0.3%. With so indirect a gap a real film also absorbs with a phonon's help, as silicon does, and could be far more efficient."]}, "run_times": {"this_property": ["HSE06 single point with band energies (12 atoms, 72 k-points, bands at 1 k-point): 43 s on 16 vCPUs (Intel Xeon).", "r²SCAN single point with independent-particle optics (12 atoms, 80 k-points, 40-point k-mesh for the optics, 110 bands, k·p interpolation between the k-points): 48 s on 4 vCPUs (Intel Xeon).", "r²SCAN single point with independent-particle optics (12 atoms, 80 k-points, 1 k-point for the optics, 19 empty bands): 24 s on 4 vCPUs (Intel Xeon).", "Together these used 16 vCPU-minutes."]}}